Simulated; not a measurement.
{"material": "amorphous C₅₆B₃₀N₁₄ at 2.801 g/cm³", "nominal_atomic_percent": {"B": 30.0, "C": 56.0, "N": 14.0}, "how_its_cells_were_made": "Learned potentials (NEPs) cooled 6 melts of about 100 atoms (starting temperature 4600 to 5300 K) at 10 to 680 K/ps, at the stated density. Of several coolings of each, the amorphous one of lowest energy was annealed by the learned potential PET-MAD. The amorphous ones were 5 from NEP89. VASP, in r²SCAN+rVV10 without spin, then relaxed each glass's atoms at 0 K. Springs hindered gas molecules from forming while it was hot. The density is an input. So fast a quench leaves far more dangling bonds than a real film has, and the composition may really crystallise or unmix.", "remarks": ["Some of these results are doubtful; see the notes after them."], "cell": "Number 4 of 5. One cell's values scatter about the glass's.", "atoms_in_the_cell": {"B": 30, "C": 56, "N": 14}, "structure": {"method": "A learned potential's quench, last relaxed in r²SCAN+rVV10 by our DFT code.", "cubic_cell_side_angstrom": 8.91, "positions_angstrom": {"B": [[5.57, 3.48, 0.99], [3.11, 3.59, 3.78], [0.25, 1.12, 6.36], [4.78, 6.62, 4.62], [2.7, 2.51, 6.03], [2.01, 4.15, 0.87], [4.65, 8.25, 2.88], [5.3, 5.79, 2.3], [4.79, 2.06, 3.06], [7.32, 6.35, 0.3], [0.44, 3.51, 6.73], [1.57, 7.75, 4.51], [2.94, 6.49, 1.86], [4.75, 7.43, 7.05], [7.28, 8.19, 4.63], [4.79, 0.16, 5.05], [8.48, 4.15, 0.2], [8.28, 5.74, 3.07], [7.81, 5.52, 7.21], [8.49, 8.66, 3.56], [7.68, 2.2, 7.76], [0.7, 2.17, 0.23], [0.77, 6.69, 0.92], [8.02, 6.86, 5.32], [0.18, 0.75, 2.01], [0.76, 3.61, 3.54], [4.84, 4.91, 6.38], [2.81, 6.12, 6.18], [3.88, 0.94, 7.33], [5.92, 4.88, 8.85]], "C": [[7.07, 6.66, 3.63], [4.46, 4.39, 1.85], [4.52, 2.58, 0.35], [2.16, 1.27, 4.09], [3.41, 0.55, 8.71], [8.48, 7.27, 0.19], [3.85, 1.37, 0.78], [7.2, 3.54, 3.84], [2.03, 0.12, 5.07], [0.46, 6.09, 5.61], [7.14, 8.05, 3.01], [7.9, 3.52, 1.59], [2.53, 0.72, 2.73], [6.88, 2.46, 1.45], [6.38, 0.39, 8.89], [1.26, 5.28, 7.83], [0.89, 7.79, 3.15], [1.59, 8.7, 2.11], [4.68, 4.64, 7.86], [6.21, 4.37, 4.35], [5.8, 8.59, 0.95], [5.86, 5.77, 3.82], [8.61, 0.92, 0.53], [3.73, 1.18, 2.2], [3.15, 2.23, 4.63], [3.64, 5.59, 8.5], [6.29, 1.63, 2.67], [3.27, 5.05, 1.01], [7.19, 1.59, 0.24], [4.38, 3.18, 8.03], [0.85, 2.13, 4.17], [1.94, 4.54, 3.55], [7.24, 2.02, 3.85], [2.79, 8.1, 8.71], [8.61, 1.36, 3.53], [6.04, 0.04, 2.39], [0.62, 8.84, 7.33], [4.05, 7.12, 8.47], [2.71, 8.77, 6.3], [1.94, 8.42, 7.44], [0.3, 5.11, 6.69], [4.13, 2.37, 6.85], [1.06, 2.4, 5.87], [5.43, 3.89, 5.42], [8.48, 8.53, 8.37], [5.97, 6.15, 0.88], [8.16, 4.14, 2.9], [5.02, 7.32, 0.74], [4.51, 1.69, 4.57], [6.36, 7.53, 7.13], [0.63, 6.41, 2.58], [2.06, 7.62, 1.05], [6.99, 8.5, 7.88], [6.67, 1.51, 5.46], [1.93, 5.74, 2.86], [5.29, 2.43, 5.65]], "N": [[6.29, 0.16, 5.24], [4.15, 8.73, 6.42], [1.69, 6.54, 5.35], [1.65, 2.81, 0.97], [4.18, 3.52, 2.89], [7.17, 6.55, 6.49], [4.4, 7.91, 4.21], [8.88, 3.05, 8.06], [7.4, 4.97, 8.46], [7.69, 1.63, 6.45], [4.29, 6.26, 5.97], [0.88, 5.04, 0.23], [4.34, 7.07, 2.04], [2.5, 5.58, 7.52]]}}, "density": {"method": "It's an input.", "g_per_cm3": 2.8}, "pressure": {"method": "The static pressure at that density, in r²SCAN+rVV10 by our DFT code.", "known_error": "It was within 1.5 GPa of VASP's in 19 films. It depends on the quench, and isn't a prediction of a deposited film's stress.", "gpa": 7.0}, "thermal_conductivity": {"method": "Calculated by the harmonic theory of Allen and Feldman, in r²SCAN+rVV10 without spin, by our plane-wave PAW DFT code. That relaxed the cell's atoms again at its volume, to 0.003 eV/Å, and found its force constants by perturbation theory, at 500 eV and the k-point (¼, ¼, ¼). They were interpolated to 4×4×4 wavevectors. The long-ranged forces of the Born charges are left out in this cell, where the filled and empty levels at that k-point, which may be a defect's, lie within 0.5 eV, and the levels there are smeared by 0.05 eV. A mode's diffusivity sums its couplings to the others by the heat flux, and we gave that sum's delta function a Gaussian's standard deviation of 2.6 meV, which is four spacings of the lower half of the modes. The modes have Bose–Einstein statistics, and the structure is frozen at every temperature. Anharmonicity, the long free paths of sound waves, any electrons' heat and a film's interfaces are left out.", "known_error": "It failed its check, and can read far too low. For 17 films of silicon nitride, silicon and carbon at room temperature, it gave a median 0.7 of the measured value, and 0.4 to 1.0 for eight in ten. It told them apart no better than one constant does. Hydrogenated silicon came out at a third of the measured value, and a bulk diamond-like carbon at under a tenth. Three carbon films read 0.8 to 1.5 at room temperature, and 0.4 to 0.9 at 100 K.", "cautions": ["Some of these results are doubtful; see the notes after them."], "at_300_k_w_per_m_k": 1.9, "along_x_y_and_z_at_300_k_w_per_m_k": [1.92, 2.06, 1.74], "by_temperature_w_per_m_k": {"100 K": 0.432, "150 K": 0.825, "200 K": 1.23, "250 K": 1.6, "300 K": 1.9, "400 K": 2.36, "500 K": 2.65, "600 K": 2.84}, "notes_on_the_results": {"cautions": ["In this cell, halving or doubling the Gaussian changes the value at 100 K by 29%."]}}, "notes_on_the_results": {"remarks": ["1 of the 6 melts ended with crystallites or stacked layers, and is left out."]}, "run_times": ["r²SCAN+rVV10 relaxation, perturbation theory and Allen–Feldman sums in our DFT code (100 atoms): 270 s on 16 vCPUs (AMD EPYC)."]}